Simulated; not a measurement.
{"formula": "GeS2", "space_group": "P2_1/c", "property": "relaxed structure and ground state", "method": {"name": "OFR2", "program": "VASP 6.6.1", "in_general": "The crystal is relaxed with density functional theory in VASP, a plane-wave PAW code, using OFR2, a meta-GGA functional that takes the density's Laplacian in place of the orbitals' kinetic energy, with spin. DFT starts from a learned potential's guess (PET-MAD or PET-OMat) where that lies near the starting structure, and from the starting structure too where the guess goes far. A few collinear magnetic orders are tried wherever a moment survives, and the relaxation keeps the starting symmetry unless such an order lowers it. All this is at 0 K, for perfectly ordered crystals, without zero-point energy, spin–orbit coupling, a Hubbard U or long-range dispersion forces. VASP gives the energies, forces and stresses, and our own optimiser moves the atoms and the cell, with the stress corrected for the finite cutoff. In our tests 14 of 17 magnets with up to four atoms gave a result, for 4 to 38 core-hours each, and most larger ones hadn't after three hours on 16 CPUs. Its stress missed its energy's slope by enough to move the volumes of elemental H, Mn and Fe by 4 to 5%, and its forces on Zr were noisy by up to 0.08 eV/Å. Two elements that it doesn't take here converged in it to energies that seem too low by over 0.1 eV per atom, and a compound could do the same.", "caveats": ["In our tests this functional took one or more elements, which it isn't run on, to energies that seem too low by over 0.1 eV per atom. A compound could do the same."]}, "values": {"volume_Å3_per_atom": 27.19, "density_g_per_cm3": 2.78, "formation_energy_eV_per_atom": -0.356, "band_gap_eV": 2.44, "least_direct_gap_eV": 2.44, "magnetic_order": "none"}, "structure": {"cell": {"a": 6.748, "b": 16.217, "c": 11.927, "beta": 90.72}, "sites": [["Ge", "4e", 0.164, 0.1554, 0.283], ["Ge", "4e", 0.1617, 0.6902, 0.7731], ["Ge", "4e", 0.3398, 0.152, 0.7256], ["Ge", "4e", 0.3345, 0.5008, 0.7087], ["S", "4e", 0.0868, 0.1705, 0.6075], ["S", "4e", 0.1598, 0.6816, 0.2068], ["S", "4e", 0.1624, 0.6039, 0.6286], ["S", "4e", 0.2234, 0.0386, 0.3766], ["S", "4e", 0.2731, 0.1155, 0.1149], ["S", "4e", 0.3394, 0.2432, 0.8642], ["S", "4e", 0.3415, 0.0264, 0.8012], ["S", "4e", 0.4103, 0.6678, 0.8932]], "relaxed_in": "OFR2", "starting_structure": "a measured one from the Crystallography Open Database", "before_relaxation": {"space_group": "P2_1/c", "cell": {"a": 6.72, "b": 16.101, "c": 11.436, "beta": 90.88}, "sites": [["Ge", "4e", 0.157, 0.1531, 0.2787], ["Ge", "4e", 0.1734, 0.6927, 0.7777], ["Ge", "4e", 0.3286, 0.1514, 0.7202], ["Ge", "4e", 0.3396, 0.5026, 0.7057], ["S", "4e", 0.0728, 0.1681, 0.6], ["S", "4e", 0.1687, 0.6773, 0.2141], ["S", "4e", 0.1767, 0.6091, 0.6236], ["S", "4e", 0.221, 0.037, 0.3774], ["S", "4e", 0.2708, 0.1126, 0.1067], ["S", "4e", 0.3274, 0.2436, 0.8631], ["S", "4e", 0.3339, 0.0255, 0.7989], ["S", "4e", 0.4211, 0.6684, 0.902]]}}, "measured": ["Measured at an unlisted temperature: a = 6.720 Å, b = 16.101 Å, c = 11.436 Å and β = 90.88° (Dittmar and Schäfer, Acta Crystallographica B 31, 2060, 1975; COD 2106673). The relaxed volume is 5.5% larger. In the measured cell, the relaxed fractional coordinates put every atom within 0.14 Å of its measured place."], "notes_on_the_results": {"notes": ["Relaxed GeS₂: space group P2_1/c, 48 atoms in the primitive cell, 27.19 Å³ per atom, 2.78 g/cm³", "Neighbours: Ge1, Ge2, Ge3 and Ge4 have 4 S at 2.22 to 2.24 Å [GeS₄ tetrahedron, angles 98 to 116°]. S1, S2, S3, S4, S5, S6, S7 and S8 have 2 Ge at 2.22 to 2.24 Å (82 to 101° apart). The shortest Ge–Ge distance is 2.92 Å.", "The strongest bonds, judged by their lengths, form layers, and the shortest contact between those is S–S at 3.62 Å.", "DFT ends in this structure both from the starting structure and from a learned potential's guess.", "Formation energy: −0.356 eV per atom, from Ge (space group Fd-3m) and orthorhombic S₈ (space group Fddd).", "Magnetism: no moments survive from a start with parallel spins.", "Band gap (OFR2): 2.44 eV, direct, at Γ."]}, "run_times": {"this_calculation": ["The learned potential PET-MAD, first guess at the structure, which DFT may not use (48 atoms): 14 s on 4 vCPUs (Intel Xeon).", "VASP, OFR2 single point, 2 runs (48 atoms, spin-polarised, light settings): 14 min (4 k-points) and 34 min (6 k-points) on 16 vCPUs.", "The learned potential PET-OMat, finite-difference Hessian to precondition DFT's relaxation, 3 runs (48 atoms): 15 to 32 s each on 4 vCPUs (AMD EPYC), summing to 64 s.", "VASP, OFR2 relaxation, 2 runs (48 atoms): 85 min (20 k-points, 4 steps) and 1.7 h (4 k-points, 11 steps) on 32 vCPUs.", "VASP, OFR2 relaxation (48 atoms, 4 k-points, 5 steps): 62 min on 16 vCPUs (AMD EPYC).", "VASP, OFR2 single point with band energies (48 atoms, 8 k-points, bands at 32 k-points): 1.8 h on 16 vCPUs (Intel Xeon).", "Together these used 160 vCPU-hours."]}}